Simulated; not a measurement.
{"formula": "LiBiIn2Cl6", "space_group": "P2_1/c", "property": "Bader charges", "method": {"name": "r²SCAN+rVV10, with Bader's analysis of the density", "program": "our DFT code", "known_error": "In our tests on over 100 crystals, our DFT code's and VASP's mean charges of an element differed by 0.01 e in the median, and by about 0.3 e at most, in perchlorates, where our DFT code's match a calculation with all the electrons."}, "notes": ["A Bader charge is not an oxidation state: in a salt it's usually smaller, and in an alloy it also counts how the atoms share the space.", "Our own script averages the atoms' charges, and gives any maximum of the density on a bond between two like atoms of a non-metal or metalloid to those atoms.", "The values leave out spin–orbit coupling.", "The remaining notes are on the crystal's structure and ground state.", "Without spin–orbit coupling, the gap in r²SCAN+rVV10 of a compound of Pb, Bi or Po can be far wider than the real one, as it is in PbTe and Bi₂Te₃.", "With spin–orbit coupling a gap in r²SCAN+rVV10 is usually too narrow, so it needn't be nearer the real one than the gap without."], "structure": {"cell": {"a": 7.069, "b": 7.34, "c": 12.488, "beta": 124.22}, "sites": [["Li", "2a", 0, 0, 0], ["Bi", "2d", 0.5, 0, 0.5], ["In", "4e", 0.2338, 0.0625, 0.7485], ["Cl", "4e", 0.1504, 0.2045, 0.4646], ["Cl", "4e", 0.2643, 0.6904, 0.4657], ["Cl", "4e", 0.3183, 0.0089, 0.2427]], "relaxed_in": "r²SCAN+rVV10", "starting_structure": "a calculated one from the Alexandria database"}, "values": {"mean_charges_e": {"Li": 0.92, "Bi": 1.76, "In": 0.82, "Cl": -0.72}, "mean_basin_volumes_Å3": {"Li": 3.7, "Bi": 19.6, "In": 29.9, "Cl": 30.8}}, "ground_state": {"method": "r²SCAN+rVV10", "program": "our DFT code", "energy_above_hull_meV_per_atom": 96, "magnetic_order": "none"}, "run_times": {"this_property": ["Our DFT code, r²SCAN+rVV10 single point with Bader charges (20 atoms, 72 k-points): 8 s on 16 vCPUs (AMD EPYC)."]}}